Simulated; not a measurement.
{"formula": "C15H18ClNO", "space_group": "P-1", "property": "effective masses", "method": {"name": "r²SCAN+rVV10 without spin–orbit coupling or phonons, as the bare bands' conductivity masses, averaged over each edge's carriers at 300 K", "program": "The DFT code and BoltzTraP2 26.3.1"}, "notes": ["A carrier's mass is the harmonic mean over directions.", "The distance to the next band is the least at one k-point, among the states within 0.1 eV of the edge.", "A density-of-states mass gives the effective density of states at 300 K, and can lie under the conductivity mass where a band isn't parabolic.", "Values are capped at 50 mₑ. A heavier mass is only rough, and the interpolation's noise can make it far too light.", "Coordinates of k are in the reciprocal axes of the conventional cell.", "The remaining notes are on the crystal's structure and ground state.", "In a crystal of molecules, the gap in r²SCAN+rVV10 was typically 35 to 45% narrower than by G₀W₀ in our tests."], "values": {"electron_mass_mₑ": 4.6, "electron_masses_by_direction_mₑ": {"at 7° from a": 2.7, "at 3° from c": 3.9, "at 2° from the normal to the ac plane": 40}, "electron_density_of_states_mass_mₑ": 4.9, "effective_density_of_conduction_states_at_300_K_per_cm3": 2.7e+20, "conduction_bottom_at": "zone-boundary point k = (0.5, −0.5, 0)", "distance_to_the_next_conduction_band_eV": 0.0, "hole_mass_mₑ": 17, "hole_masses_by_direction_mₑ": {"at 4° from the normal to the ac plane": 9.3, "along a": 16, "at 2° from the normal to the ab plane": "over 50"}, "hole_density_of_states_mass_mₑ": 8.7, "effective_density_of_valence_states_at_300_K_per_cm3": 6.4e+20, "valence_top_at": "zone-boundary point k = (0.5, 0, −0.5)", "distance_to_the_next_valence_band_eV": 0.0}, "structure": {"cell": {"a": 5.232, "b": 9.199, "c": 13.427, "alpha": 94.31, "beta": 94.68, "gamma": 97.63}, "sites": [["C", "2i", -0.0006, 0.325, 0.0481], ["C", "2i", 0.0152, 0.7826, 0.1262], ["C", "2i", 0.039, 0.1146, 0.7896], ["C", "2i", 0.0616, 0.3123, 0.6756], ["C", "2i", 0.0827, 0.572, 0.6731], ["C", "2i", 0.0933, 0.2285, 0.9683], ["C", "2i", 0.1378, 0.4455, 0.3939], ["C", "2i", 0.1582, 0.7091, 0.3934], ["C", "2i", 0.153, 0.9746, 0.3772], ["C", "2i", 0.1876, 0.4535, 0.7111], ["C", "2i", 0.2094, 0.9752, 0.2671], ["C", "2i", 0.2567, 0.5864, 0.4266], ["C", "2i", 0.2807, 0.862, 0.4328], ["C", "2i", 0.3046, 0.1446, 1.0043], ["C", "2i", 0.4233, 0.4733, 0.7842], ["H", "2i", 0.0625, 0.7392, 0.8905], ["H", "2i", 0.1669, 0.0382, 0.816], ["H", "2i", 0.1627, 0.6224, 0.9808], ["H", "2i", 0.1685, 0.7167, 0.1435], ["H", "2i", 0.1542, 0.4108, 0.0817], ["H", "2i", 0.2096, 0.3493, 0.4211], ["H", "2i", 0.187, 0.0834, 0.4184], ["H", "2i", 0.2246, 0.0496, 0.0423], ["H", "2i", 0.2385, 0.0863, 0.243], ["H", "2i", 0.2574, 0.8786, 0.513], ["H", "2i", 0.4125, 0.1046, 0.9444], ["H", "2i", 0.3706, 0.4862, 0.8613], ["H", "2i", 0.3812, 0.923, 0.2543], ["H", "2i", 0.4273, 0.6022, 0.4798], ["H", "2i", 0.4418, 0.2136, 0.0599], ["H", "2i", 0.4439, 0.4297, 0.2287], ["H", "2i", 0.4883, 0.8756, 0.4246], ["H", "2i", 0.5212, 0.3762, 0.7771], ["O", "2i", 0.1248, 0.0724, 0.6283], ["N", "2i", 0.1736, 0.1873, 0.7085], ["Cl", "2i", 0.2388, 0.7515, 0.7049]], "relaxed_in": "r²SCAN+rVV10", "starting_structure": "a measured one from the Crystallography Open Database"}, "ground_state": {"method": "r²SCAN+rVV10", "program": "dft", "energy_above_hull_meV_per_atom": 235, "magnetic_order": "none"}, "notes_on_the_results": {"notes": ["Holes, whose edge lies at the zone-boundary point k = (0.5, 0, −0.5): 9.35 mₑ at 4° from the normal to the ac plane, 15.9 along a and 110 at 2° from the normal to the ab plane, with a harmonic mean of 16.8. Their density-of-states mass, with all bands and valleys, is 8.70 mₑ. At the edge's own wavevector, the next band lies 0.06 eV lower. Among the states within 0.1 eV of the edge, that vertical distance falls to zero."], "on_the_method": {"known_error": "We have no test on crystals of molecules or on bands as narrow as its electrons' and holes', whose masses depend strongly on the functional, and whose real carriers often hop as small polarons."}}, "run_times": {"this_property": ["r²SCAN+rVV10 single point with band energies, 5 runs (72 atoms, 16 k-points): from 6 s (bands at 7 k-points) to 81 s (bands at 320 k-points) on 16 vCPUs, summing to 3.5 min.", "BoltzTraP2, band interpolation and Boltzmann transport (72 atoms, 8 bands, 293 irreducible k-points): 4 s on 4 vCPUs (AMD EPYC).", "Together these used 57 vCPU-minutes."]}}